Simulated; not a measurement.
{"formula": "KTcO4", "space_group": "I4_1/a", "property": "point defect", "of": {"defect": "interstitial K"}, "method": {"name": "HSE06 supercell at one k-point, with the atoms held where r²SCAN left them after a search in PBEsol, and corrected for its size", "program": "VASP 6.6.1, with our DFT code for the band gap and the permittivities, and pydefect 0.10.1 for the correction"}, "notes": ["Charges from +1 to −3 were calculated, in a supercell of 60 atoms whose images lie 10.9 Å apart. There, at one mean-value k-point, away from Γ, VASP relaxed twelve defect structures with PBEsol, and then, with r²SCAN, the best at each charge that the defect held. A relaxation stops, often at its first step in the second functional, once it is predicted to gain under 4 meV more in the first or 8 meV in the second, and that gain is counted. One that runs out of steps may have up to 50 meV left. The size correction (after Kumagai and Oba) uses a static permittivity of 4.8 to 5.6 by axis.", "Only its likeliest places were calculated, so a lower one may have been missed. Only the nearest neighbours are listed, so longer bonds may be left out.", "The remaining notes are on the crystal's structure and ground state.", "The gap in r²SCAN is typically 20 to 30% too narrow, by our tests."], "caution": "Some of these results are doubtful; see the notes after them.", "structure": {"origin_choice": 2, "cell": {"a": 5.657, "c": 12.62}, "sites": [["K", "4a", 0, 0.25, 0.125], ["Tc", "4b", 0, 0.25, 0.625], ["O", "16f", 0.1198, 0.0314, 0.7024]], "relaxed_in": "r²SCAN", "starting_structure": "a calculated one from the Materials Project"}, "values": {"host_band_gap_eV": 4.77, "stable_charges": [1, 0], "further_charges_may_be_stable": true, "transition_levels": [{"charges": "+1/0", "above_valence_band_eV": null, "below_conduction_band_eV": null}]}, "ground_state": {"method": "r²SCAN", "program": "our DFT code", "energy_above_hull_meV_per_atom": 0, "magnetic_order": "none"}, "notes_on_the_results": {"notes": ["VASP then ran HSE06 on two of the defect's structures and on the perfect cell, with the atoms held. Those are the states that were stable in r²SCAN or might become so, and the hybrid hasn't tested any other charge. The valence-band top is the perfect cell's highest level, moved by r²SCAN's step from its k-point to the true top, and the gap of 4.8 eV is HSE06's by our DFT code.", "As the Fermi level rises through the gap, the defect's charge goes from +1 to 0. (+1/0) isn't settled: at a charge of 0, the study in r²SCAN, with self-interaction taken out, traps its electron, and the hybrid binds it less than that study does, and by under 0.6 eV if at all, on a structure from that study. It isn't known whether the defect can turn negative.", "Counting from the valence-band top, the study from r²SCAN's energies, in the same gap, has (+1/0) at 3.05 eV. That study's energy at a charge of 0 isn't plain r²SCAN's, whose self-interaction tends to spread a carrier. The trapped electron's energy is taken from its orbital, as calculated in the same structure without that carrier.", "At a charge of +1, it has 7 O at 2.52 to 2.94 Å and 1 K at 3.04 Å, and one K atom has moved 0.8 Å away from it.", "With self-interaction taken out, the study in r²SCAN traps an electron 1.72 eV from the conduction-band bottom, at a charge of 0. Methods can differ by half an eV or more on such a carrier, even on one structure.", "These further numbers aren't settled. A state at a charge of 0 isn't counted, since a carrier is bound less than in r²SCAN with its self-interaction taken out. If it is counted, then by HSE06's own states, at +1 and 0, (+1/0) lies 0.50 eV below the conduction-band bottom.", "No starting structure put a second electron into the first one's distortion, so a state with two may lie lower than any here, which would deepen its level or add one.", "HSE06 often makes so wide a gap too narrow, by a few tenths of an eV or, in the widest, by over 2 eV, so levels may lie further from one edge or both than is given, and one just inside the true gap may be missed.", "The remaining notes are on the crystal's structure and ground state.", "Learned potentials relaxed some other structures of this formula and put them higher, and DFT didn't calculate them, so one may still be lower."], "on_the_method": {"known_error": "This sort of defect wasn't checked systematically, but donors' levels deeper than 0.1 eV were 0.3 eV from measured ones on average, and anion vacancies' 0.5 eV."}}, "run_times": {"this_property": ["Our DFT code, r²SCAN single point (12 atoms, 4×4×4 k-mesh): 7 s on 4 vCPUs (AMD EPYC).", "Our DFT code, HSE06 single point (12 atoms, 32 k-points): 39 s on 16 vCPUs (AMD EPYC).", "Our DFT code, r²SCAN single point with band energies (12 atoms, 5×5×5 k-mesh, bands at 4 k-points): 7 s on 4 vCPUs (AMD EPYC).", "Our DFT code, r²SCAN DFPT Γ-point phonons, permittivity and Born charges with their ground state (12 atoms, 4×4×4 k-mesh, further k-points of its own for the field's response): 20 s on 16 vCPUs (AMD EPYC).", "pydefect, finite-size charge corrections, 22 runs: 2 to 3 s each on 4 vCPUs, summing to 49 s.", "Its runs, timed or not, include those on the perfect crystal, and the semilocal search for the defect's structures."]}}